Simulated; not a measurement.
{"formula": "TbZn3As3", "space_group": "P6_3/mmc", "property": "refractive index and optical absorption", "method": {"name": "r²SCAN by independent particles, moved to HSE06's gap, without excitons, local fields, phonons or spin–orbit coupling", "program": "our DFT code", "known_error": "We have no test with 4f electrons held in the core, and in our tests on 54 other crystals with direct gaps over 1.2 eV, it missed the refractive index measured below the gap by 3% on average."}, "notes": ["The 4f electrons of Tb are held in the core, so every transition from or to them is missing, and the real crystal can absorb light below these onsets.", "The onsets share the error of HSE06's gap. In our tests on six semiconductors with 4f electrons in the core, HSE06's gap was narrower than the measured one, mostly an edge of absorption, by 0.35 eV on average and by up to 0.6.", "The remaining notes are on the crystal's structure and ground state.", "Tb is calculated as trivalent, with its 4f electrons held in the core, so their moment and levels are left out. Its PAW file is pslibrary's, regenerated with an added f projector that was set by agreement with VASP."], "caution": "Some of these results are doubtful; see the notes after them.", "values": {"refractive_index_at_long_wavelengths": 3.52, "electronic_permittivity": 12.4, "refractive_index_at_589_nm": 4.6, "refractive_index_at_589_nm_by_polarisation": {"across c": 4.39, "along c": 5.01}, "birefringence_at_long_wavelengths": 0.019, "birefringence_at_589_nm": 0.617, "abbe_number": null, "onset_of_direct_absorption_at_1_per_μm_eV": 1.74, "onset_above_band_gap_eV": 1.11, "onset_of_direct_absorption_at_10_per_μm_eV": 2.16, "direct_absorption_at_589_nm_per_μm": 8.0, "efficiency_of_an_ideal_solar_cell_0.5_μm_thick_by_direct_absorption_percent": 6.9}, "structure": {"cell": {"a": 4.113, "c": 20.399}, "sites": [["Tb", "2a", 0, 0, 0], ["Zn", "2c", "1/3", "2/3", 0.25], ["Zn", "4f", "1/3", "2/3", 0.6282], ["As", "2d", "1/3", "2/3", 0.75], ["As", "4f", "1/3", "2/3", 0.0842]], "relaxed_in": "r²SCAN", "starting_structure": "a calculated one, made by putting other elements into a structure from the Materials Project or the Crystallography Open Database and relaxing it with the learned potential PET-OMat"}, "ground_state": {"method": "r²SCAN", "program": "our DFT code", "energy_above_hull_meV_per_atom": 0, "magnetic_order_without_4f_moments": "none"}, "notes_on_the_results": {"notes": ["Every transition is moved up by 0.42 eV, which makes the least direct gap 1.35 eV, as in HSE06. The band gap in HSE06 is 0.63 eV, and without phonons nothing is absorbed between the two.", "The transition across r²SCAN's least direct gap, at Γ, is forbidden or nearly so: its Kane energy 2|p|²/m is under 0.01 eV. The first transition at that point whose mean Kane energy is 1 eV or more lies 0.51 eV higher.", "Direct absorption that is under 1 per μm, but can still matter in a thick piece, begins at the least direct gap of 1.35 eV.", "Some polarisation reaches 1 per μm at 1.72 eV, and at 1.83 eV all of them do, a spread of 0.11 eV. By axis, it is first reached at 1.72 eV across c and 1.83 eV along c.", "Up to 8 eV, the mean ε₂, smoothed by 0.1 eV, has a peak of 21 at 3.2 eV.", "Light of 589 nm lies above the direct gap, so the index there is the real part of a complex one, which we haven't tested and which can change fast with the wavelength. The mean index rises by 0.2067 from 656 to 486 nm, for an Abbe number of 17.5, which doesn't count, since the crystal absorbs at or near those wavelengths.", "Sunlight (AM1.5G) offers 61.2 mA/cm² above the band gap of 0.63 eV, of which a film 500 nm thick on a mirror, with no reflection at its front, absorbs 22.3 by direct transitions. With only the radiative loss of a perfect absorber with that gap, a film's efficiency would be 6.9%. With so indirect a gap a real film also absorbs with a phonon's help, as silicon does, and could be far more efficient.", "The remaining notes are on the crystal's structure and ground state.", "In r²SCAN, a gap as narrow as this crystal's is often half the real one, or less."]}, "run_times": {"this_property": ["Our DFT code, HSE06 single point with band energies (14 atoms, 98 k-points, bands at 2 k-points): 4.8 min on 16 vCPUs (Intel Xeon).", "Our DFT code, r²SCAN single point with independent-particle optics (14 atoms, 162 k-points, 159 bands, k·p interpolation between the k-points): 1.8 min on 4 vCPUs (Intel Xeon).", "Our DFT code, r²SCAN single point with independent-particle optics (14 atoms, 162 k-points, 1 k-point for the optics, 31 empty bands): 47 s on 4 vCPUs (Intel Xeon).", "Together these used 87 vCPU-minutes."]}}